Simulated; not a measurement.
{"molecule": "ZrCl(NH2)2", "what": "The cross section and rate for the ionisation of diamidochlorozirconium by electrons, with its polarisability, in the gas", "formula": "H4ClN2Zr", "ligands": {"NH2": "amido"}, "about": "Each species is calculated as one molecule in vacuum, in its lowest form found. Molecules are chosen to fill series, and some have never been made.", "series": ["The ions of MCl(NH2)2, in the gas", "The ions of Zr(NH2)2X, in the gas", "The ions of ZrClX2, in the gas", "The ions of ZrClₙ(NH2)2, in the gas", "The ions of ZrCl₃₋ₙ(NH2)ₙ, in the gas", "The ions of ZrCl(NH2)ₙ, in the gas"], "method": {"structure": "The lowest form found of the neutral, a doublet, from starts that the learned potential OrbMol-v2 proposed. It was relaxed in ωB97X-D3(BJ), in PySCF.", "cross_section": "The binary-encounter-Bethe (BEB) model of Kim and Rudd (Phys. Rev. A 50, 3954), a formula with no fitted constant, on the binding and kinetic energies of Hartree–Fock orbitals from PySCF 2.15.1. Those are in def2-TZVP. The level with the largest share (100%) of the orbital that ωB97X-D3(BJ)'s ion lacks is moved to ωB97M-V's vertical ionisation energy, as is any that lies above that, and the others keep Hartree–Fock's energies, which are often too deep. The rates depend strongly on those levels, so they're rougher than the peak. It's the total over all the ions that a collision gives, but leaves out excitation followed by autoionisation. Orbitals of like energies are listed together. Atoms beyond Ne have that basis uncontracted, and SBKJC core potentials, after Huo and Kim (Chem. Phys. Lett. 319, 576). Ionisation from those cores is left out.", "on_G₀W₀'s_levels": "The same sum, on ωB97X-D3(BJ)'s orbitals in that basis, with their binding energies from PySCF's G₀W₀ (density-fitted, by analytic continuation), and with no level moved. Each estimates a band of the photoelectron spectrum, without spin–orbit coupling, though beyond about 20 eV a real band often breaks up into satellites. Levels that DFT puts deeper than 40 eV only keep DFT's energies, and are marked so. A level's make-up is Löwdin's, in the free atoms' orbitals. Each spin has levels of its own, which only roughly stand for the ion's multiplets.", "dipole_and_polarisability": "ωB97M-V without its VV10 term, in PySCF, with all electrons in x2c-TZVPPall and diffuse functions. The polarisability is the electronic part alone, from the dipole in small static fields."}, "checks_against_measurements": ["On 1 measured peak cross section of a transition metal's compound, BEB on Hartree–Fock's levels is off by 0.30 Å² (2.0%), but that is too few to judge. BEB on G₀W₀'s levels is off by 9.7%.", "The rates, and the cross sections away from the peak, aren't checked.", "On 23 measured first photoelectron bands of transition metals' compounds (mostly closed shells), G₀W₀ is off by a mean of 0.25 eV (2.6%) and at most 0.7 eV, which passes the limit of 5% that was set beforehand. Their deeper levels aren't checked.", "On 16 measured polarisabilities (of hydrides, halides, three metallocenes and OsO4), ωB97M-V is off by a mean of 0.31 Å³ (3.6%), which passes the limit of 6% that was set beforehand, as do its trends. It had no case like this one, so this counts as unchecked."], "vertical_ionisation_energy_eV": {"ωB97M-V": 6.52, "PBE0-D3(BJ)": 6.53, "r²SCAN-D4": 6.5, "B2GP-PLYP-D3(BJ)": 6.49, "CCSD(T)": 6.55}, "Hartree–Fock_orbitals_[binding_eV,kinetic_eV,electrons]": [[7.7, 28.8, 1, "moved to the ionisation energy"], [10.7, 36.2, 1], [11.0, 37.4, 2], [11.3, 38.2, 1], [12.1, 22.7, 4], [13.0, 27.1, 2], [14.4, 43.6, 2], [14.8, 40.8, 2], [17.4, 34.7, 4], [28.3, 16.5, 2], [29.8, 50.1, 4], [40.0, 42.0, 1], [41.6, 40.2, 5], [68.5, 27.6, 2], [422.6, 601.9, 4]], "BEB_cross_section_Å²": {"8 eV": 0.293, "10 eV": 0.665, "12 eV": 1.16, "15 eV": 2.83, "20 eV": 5.76, "30 eV": 9.5, "50 eV": 12.4, "70 eV": 13.0, "100 eV": 12.6, "200 eV": 9.94, "500 eV": 5.81, "1000 eV": 3.52}, "its_peak": {"eV": 72, "Å²": 13.0}, "BEB_rate_coefficient_for_Maxwellian_electrons_m³_per_s": {"kT = 2 eV": {"value": 8.9e-16, "with_the_methods'_highest_and_lowest_ionisation_energies": [8.8e-16, 9.1e-16]}, "kT = 3 eV": {"value": 4.7e-15, "with_the_methods'_highest_and_lowest_ionisation_energies": [4.6e-15, 4.7e-15]}, "kT = 5 eV": {"value": 2.3e-14, "with_the_methods'_highest_and_lowest_ionisation_energies": [2.3e-14, 2.3e-14]}, "kT = 10 eV": {"value": 1e-13, "with_the_methods'_highest_and_lowest_ionisation_energies": [1e-13, 1e-13]}}, "on_G₀W₀'s_levels": {"G₀W₀_levels_[binding_eV,kinetic_eV,electrons,make-up]": [[6.5, 27.9, 1, "68% Zr 4d, 29% Zr 5s"], [10.0, 38.3, 2, "90% N 2p"], [10.2, 38.4, 2, "82% N 2p"], [11.4, 23.3, 4, "90% Cl 3p"], [12.1, 28.0, 2, "80% Cl 3p"], [13.1, 44.3, 2, "63% N 2p"], [13.5, 41.2, 2, "66% N 2p"], [16.4, 35.5, 4, "64% N 2p, 32% H 1s"], [23.8, 16.5, 2, "89% Cl 3s"], [25.9, 50.8, 4, "60% N 2s, 29% H 1s"], [36.5, 40.5, 3, "96% Zr 4p"], [37.0, 40.4, 3, "96% Zr 4p"], [60.4, 27.8, 2, "97% Zr 4s", "DFT's"], [391.5, 601.4, 4, "100% N 1s", "DFT's"]], "BEB_cross_section_Å²": {"8 eV": 0.306, "10 eV": 0.692, "12 eV": 1.57, "15 eV": 3.72, "20 eV": 7.01, "30 eV": 11.1, "50 eV": 14.2, "70 eV": 14.7, "100 eV": 14.2, "200 eV": 11.1, "500 eV": 6.42, "1000 eV": 3.87}, "its_peak": {"eV": 69, "Å²": 14.7}, "BEB_rate_coefficient_for_Maxwellian_electrons_m³_per_s": {"kT = 2 eV": 1.1e-15, "kT = 3 eV": 5.7e-15, "kT = 5 eV": 2.8e-14, "kT = 10 eV": 1.2e-13}, "agreement": "Its first level, at 6.50 eV, is within 1% of ωB97M-V's vertical ionisation energy. Its peak is 13% above that on Hartree–Fock's levels, and its rate at kT = 3 eV is 23% above theirs."}, "in_ωB97M-V": {"dipole_moment_D": 3.14, "mean_polarisability_Å³": 12.5}, "atoms_in_ωB97X-D3(BJ)_Å": "Zr 0.000 0.000 0.000; Cl -0.531 -2.270 0.441; N 1.219 0.536 -1.530; H 1.685 -0.084 -2.180; H 1.466 1.487 -1.774; N -0.728 1.510 1.142; H -1.321 1.422 1.957; H -0.556 2.496 0.985", "run_times": ["ωB97X-D3(BJ) relaxations of a neutral species, with its vibrations, and its single points in four functionals and with spin–orbit coupling, and its ions at that structure, its Hartree–Fock orbitals and its dipole in small fields, in PySCF (8 atoms): 859 s on 4 vCPUs (AMD EPYC).", "ωB97X-D3(BJ) single points of a neutral and its cation, with the neutral's Hartree–Fock orbitals and G0W0 levels, in PySCF (8 atoms): 82 s on 4 vCPUs (Intel Xeon)."]}